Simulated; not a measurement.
{"step": "acac* + HI* → Hacac* + I*", "abbreviations": {"Hacac": "acetylacetone (enol), C5H8O2", "acac": "acetylacetonate, C5H7O2"}, "face": "Cu(111)", "about": "Part of a network of reactions for the thermal atomic layer deposition of Cu on itself. The slab was cut from the crystal at rev-vdW-DF2's lattice (a = 3.608 Å), and is 6.2 Å thick, with its lowest 50% of atoms held. In rev-vdW-DF2's tests of this slab with Cl, CO and an adatom, a finer k-mesh than the energies' moved an energy of adsorption by up to 0.02 eV (1.4%), a wider cell (where the site was the same) by 0.03 eV (2.2%), and more held layers by 0.04 eV (3.0%), where the percentages are of those energies' mean size.", "method": "Plane-wave PAW DFT in our DFT code. rev-vdW-DF2 made the structures and vibrations, from starts that learned potentials proposed, and r²SCAN+rVV10, optB88-vdW and RPBE are single points on those structures. optB88-vdW is close kin to rev-vdW-DF2, so their agreement shows little, and RPBE has no dispersion, so it binds large fragments too weakly. A star marks what is adsorbed. Each fragment is alone in its cell on a clean face, where a film that grows is crowded and rough. Energies are electronic, with no zero-point energy unless they say so. The slab is Cu64, with its lowest 32 atoms held, in a cell of 0.90 nm² by 25 Å, with a dipole correction. Its k-mesh is 2×2 shifted for structures and 4×4 shifted for energies, which are extrapolated from a Gaussian smearing of 0.2 eV. Each energy had a search for lower electronic states. rev-vdW-DF2's also tested for a magnet, and the other methods have spin only where it found one. Wavenumbers are with the slab held still, so by the reduced mass the stretch of a bond to one of its atoms is too low, by up to about half where that atom is much the lighter. Reactants and products are each at their lowest found, and apart, from runs that aren't among those timed here. Atoms count as bonded within 1.22 times the sum of their covalent radii plus 0.1 Å, and hollows of different stacking aren't told apart.", "search": "The learned potential PET-MAD began 36 scans and 80 guesses with the bonds half made, and refined the lowest. DFT tried 1 of the lowest paths, and a lower one may exist. Moves between sites and conformers are taken to be faster than the step. One calculator jumped between all these structures, which is the likely cause of any warning on its trajectory's energy.", "known_errors": ["Against 15 barriers of small molecules on Ru, Rh, Ir and NiAl, derived from measurements (three are those of functionals that match molecular beams, one of them RPBE), the mean absolute error was 0.41 eV (46% of the mean size) in rev-vdW-DF2, 0.50 (55%) in r²SCAN+rVV10, 0.35 (39%) in optB88-vdW and 0.16 (18%) in RPBE. On average rev-vdW-DF2 put the 7 from the gas 0.56 eV (77%) too low, the 5 splittings on the surface 0.29 eV (31%) too low and the 3 recombinations 0.28 eV (22%) too high. In rev-vdW-DF2, 29 differences between them of over 0.2 eV (0.87 on average) were 58% off, and 86% had the right sign. So rev-vdW-DF2 missed our pass mark (0.2 eV and 25%, with differences under 50% off and 85% right in sign). RPBE met it. Trends between faces are barely tested. No measured case had a halogen, a precursor or a large ligand, or was on Mo or a silicide.", "A random 162 steps were searched again on PET-MAD alone, about three times as hard and from another seed. In rev-vdW-DF2 its top was over 0.1 eV lower (about 14% of a typical barrier) in 24, and that much higher in 11. Only 10 of the lower ones were converged saddles that lead to the products, and those were at most 0.5 eV lower.", "As a test of the program alone, VASP made r²SCAN+rVV10 single points on the same structures for 1099 steps of smaller fragments without spin. Its barriers differed from our DFT code's by a mean 0.004 eV (0.6% of their mean size), and by at most 0.03."], "outcome": "On the lowest proposed path DFT found no saddle, and its start relaxed straight to the products. The top is no stationary point: DFT relaxed it with its reacting coordinates held where PET-MAD's path was highest, and with springs on any other bond within the adsorbate that was about to part. Its distances from the slab were held too, as a first relaxation slid away from that point or was otherwise unsound.", "top_above_the_reactants_eV": {"rev-vdW-DF2": -0.12, "r²SCAN+rVV10": -0.2, "optB88-vdW": -0.08, "RPBE": 0.36, "range": "0.56 eV, 295% of their mean size (0.12 eV without RPBE)"}, "reaction_energy_eV": {"rev-vdW-DF2": -1.69, "r²SCAN+rVV10": -1.65, "optB88-vdW": -1.64, "RPBE": -1.85, "range": "0.21 eV, 12% of their mean size (0.05 eV without RPBE)", "signs": "agree"}, "rates": {"about": "By transition-state theory, at kT/h over the highest in free energy of the top and the two sides, with no tunnelling, diffusion or count of equivalent paths. Where two fragments meet, a constant is per site, and is to be multiplied by both coverages. The adsorbate's atoms vibrate harmonically on a rigid slab, with imaginary modes and those under 50 cm⁻¹ raised to that, which understates the entropy of what is loosely bound.", "°C": [200, 300, 400], "forward": {"rev-vdW-DF2_zero_point_change_to_the_top_eV": -0.03, "rev-vdW-DF2_prefactor_over_the_top_at_300_°C_per_s": "1.5e+11", "log10_rate_constant_per_s": {"rev-vdW-DF2": [12.7, 12.4, 12.2], "r²SCAN+rVV10": [13.0, 13.1, 12.8], "optB88-vdW": [12.3, 12.1, 11.9], "RPBE": [7.6, 8.2, 8.6], "range": [5.4, 4.9, 4.2], "range_without_RPBE": [0.7, 1.0, 0.9]}}, "backward": {"rev-vdW-DF2_zero_point_change_to_the_top_eV": -0.17, "rev-vdW-DF2_prefactor_over_the_top_at_300_°C_per_s": "3.7e+11", "log10_rate_constant_per_s": {"rev-vdW-DF2": [-3.4, -0.8, 1.1], "r²SCAN+rVV10": [-2.8, 0.2, 2.0], "optB88-vdW": [-3.3, -0.7, 1.2], "RPBE": [-10.3, -6.4, -3.7], "range": [7.5, 6.6, 5.7], "range_without_RPBE": [0.6, 1.0, 0.9]}}}, "in_rev-vdW-DF2": {"apart": {"acac*": "O to 2 Cu (×2)", "HI*": "I to 1 Cu", "Hacac*": "no bond to the slab", "I*": "I to 3 Cu"}, "along_the_path": {"top": {"eV_against_the_top_on_the_structures_mesh": 0.0, "parting_I15–H16_Å": 1.64, "forming_O14–H16_Å": 1.47, "bonded": "O to 1 Cu (×2); C to 1 Cu; I to 1 Cu"}, "after": {"eV_against_the_top_on_the_structures_mesh": -1.66, "parting_I15–H16_Å": 3.44, "forming_O14–H16_Å": 1.04, "bonded": "I to 3 Cu"}}, "at_the_top": {"bonds_to_the_slab_Å": {"O6–Cu(s)": [2.02], "C7–Cu(s)": [2.32], "O14–Cu(s)": [2.08], "I15–Cu(s)": [2.72]}, "own_bonds_Å": {"C1–C5": 1.51, "C5–O6": 1.27, "C5–C7": 1.44, "C7–C9": 1.42, "C9–C10": 1.5, "C9–O14": 1.3, "I15–H16": 1.64}, "bader_charge_e": -0.6, "bader_charges_e": {"C1": -0.01, "C5": 0.81, "O6": -1.14, "C7": -0.13, "C9": 0.7, "C10": -0.01, "O14": -1.13, "I15": -0.08}, "work_function_eV": {"clean": 5.02, "with_it": 4.0}, "d_band_centre_of_the_bonded_atoms_when_clean_eV": -2.44, "largest_move_of_a_slab_atom_Å": 0.16, "wavenumbers_cm-1": "112i 13 37 46 57 62 104 118 134 149 159 174 210 244 298 360 363 461 490 545 579 621 829 889 898 963 981 988 997 1155 1202 1279 1331 1338 1390 1398 1409 1414 1438 1482 1727 2903 2916 2951 2970 3024 3029 3077", "structure_Å": "C1 0.00 0.00 3.02; H2 -0.91 -0.33 2.49; H3 -0.10 -0.32 4.07; H4 0.07 1.10 3.00; C5 1.22 -0.68 2.45; O6 1.10 -1.89 2.08; C7 2.46 0.04 2.44; H8 2.42 1.07 2.82; C9 3.75 -0.55 2.44; C10 4.91 0.24 2.96; H11 5.82 0.03 2.37; H12 5.12 -0.10 3.99; H13 4.73 1.32 2.97; O14 4.00 -1.78 2.10; I15 3.06 -4.66 2.66; H16 3.41 -3.06 2.54; Cu(s) 1.22 -2.04 0.07; Cu(s) 2.53 0.28 0.14; Cu(s) 3.86 -2.01 0.04; Cu(s) 2.53 -4.26 0.02"}}, "notes": ["In rev-vdW-DF2, r²SCAN+rVV10, optB88-vdW the top lies below the reactants or the products, so the barrier is only the rise to the higher of those."], "run_times": ["a search for a fragment's poses with the learned potential PET-MAD (78 atoms): 1,085 s on 16 vCPUs (Intel Xeon).", "a search for a step's saddles with the learned potential PET-MAD (80 atoms): 2,576 s on 16 vCPUs (Intel Xeon).", "rev-vdW-DF2 search for a saddle and its ends in our DFT code, with the learned potential PET-MAD choosing the steps (80 atoms): 1,851 s on 16 vCPUs (Intel Xeon).", "rev-vdW-DF2 relaxation of a slab in our DFT code (64 atoms): 33 s on 16 vCPUs (AMD EPYC).", "rev-vdW-DF2 single point on a slab in our DFT code, with a search for lower electronic states, 3 runs (64 to 80 atoms): 22 to 1,263 s each on 16 vCPUs (AMD EPYC, Intel Xeon).", "r²SCAN+rVV10 single point on a slab in our DFT code, with a search for lower electronic states, 2 runs (64 to 80 atoms): 210 to 242 s each on 16 vCPUs (AMD EPYC).", "optB88-vdW single point on a slab in our DFT code, with a search for lower electronic states, 2 runs (64 to 80 atoms): 73 to 166 s each on 16 vCPUs (Intel Xeon).", "RPBE single point on a slab in our DFT code, with a search for lower electronic states, 2 runs (64 to 80 atoms): 50 to 153 s each on 16 vCPUs (AMD EPYC, Intel Xeon).", "rev-vdW-DF2 relaxation of a held top in our DFT code, with the learned potential PET-MAD choosing the steps (80 atoms): 94 s on 16 vCPUs (AMD EPYC).", "rev-vdW-DF2 force constants of an adsorbate by finite differences in our DFT code, 3 runs (80 atoms): 450 to 553 s each on 16 vCPUs (AMD EPYC)."]}